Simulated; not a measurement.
{"formula": "YRuAsO", "space_group": "P4/nmm", "property": "plasma frequency and Fermi velocity", "method": {"name": "r²SCAN", "program": "The DFT code and BoltzTraP2 26.3.1", "known_error": "In our tests on 28 metals, its plasma frequencies missed the measured ones by 13% in the median and were mostly too high, most of all in the magnets Fe and FeSn, at 1.7 and 2.6 times the measured."}, "notes": ["BoltzTraP2 interpolated the bands from 369 irreducible k-points. The sums over the Fermi surface are at 300 K, without spin–orbit coupling. The plasma frequency is Drude's, unscreened. All electrons are taken to have one mean free path λ, which isn't calculated. Correlations that make electrons heavier are left out."], "structure": {"origin_choice": 2, "cell": {"a": 4.022, "c": 8.077}, "sites": [["Y", "2c", 0.25, 0.25, 0.3713], ["Ru", "2a", 0.75, 0.25, 0], ["As", "2c", 0.25, 0.25, 0.8352], ["O", "2b", 0.75, 0.25, 0.5]], "relaxed_in": "r²SCAN", "starting_structure": "a calculated one, made by putting other elements into a structure from the Materials Project or the Crystallography Open Database and relaxing it with the learned potential PET-OMat"}, "values": {"plasma_frequency_eV": 2.8, "rms_fermi_velocity_1e5_m_per_s": 4.58, "resistivity_times_mean_free_path_1e-16_ohm_m2": 29.8, "lowest_plasma_frequency_eV": 0.4, "highest_plasma_frequency_eV": 3.41, "resistivity_times_mean_free_path_along_best_axis_1e-16_ohm_m2": 20.0, "resistivity_times_mean_free_path_along_worst_axis_1e-16_ohm_m2": null}, "ground_state": {"method": "r²SCAN", "program": "dft", "energy_above_hull_meV_per_atom": 0, "magnetic_order": "none"}, "notes_on_the_results": {"notes": ["The plasma frequency is 3.41 eV in the ab plane and 0.40 along c, with a root mean square of 2.80. On their own k-mesh, these sums have 0.23 states per eV and atom at the Fermi level.", "The resistivity times λ is 20.0 × 10⁻¹⁶ Ω m² in the ab plane and 1700 along c, with a harmonic mean of 29.8. A product of over 999 isn't given as a value, since it is only rough, and the k-mesh's noise can make it far too low."]}, "run_times": {"this_property": ["r²SCAN single point with band energies, 2 runs (8 atoms, 384 k-points): 17 s (bands at 65 k-points) and 18 s (bands at 160 k-points) on 4 vCPUs (AMD EPYC).", "r²SCAN single point with band energies, 3 runs (8 atoms, 384 k-points): from 8 s (bands at 369 k-points) to 11 s (bands at 320 k-points) on 16 vCPUs (AMD EPYC), summing to 28 s.", "BoltzTraP2, band interpolation and Boltzmann transport, 3 runs (8 atoms, 6 bands): from 3 s (369 irreducible k-points) to 5 s (160 irreducible k-points) on 4 vCPUs (AMD EPYC), summing to 12 s.", "Together these used 11 vCPU-minutes."]}}